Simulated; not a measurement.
{"formula": "Cu3Ga3SiSe8", "space_group": "P-4", "property": "dielectric response", "method": {"name": "r²SCAN perturbation theory, at 0 K", "program": "dft", "known_error": "In our tests against measurements, in r²SCAN, electronic permittivities over 5, in transition metals' compounds, were typically 16% too high (12 crystals), and static ones under 20 in those compounds were 13% off (10, mostly measured at room temperature)."}, "notes": ["In our tests on crystals that have gaps under 1.5 eV and no Pb or Bi, the electronic permittivity was up to 40% off.", "Our six compounds of Cu had electronic permittivities 15 to 38% too high.", "The indices and the reflectance, at normal incidence, hold well below the gap and above the vibrations, and the polarisability is by Clausius and Mossotti's relation. A single permittivity is a mean over directions, and the single index and the reflectance follow from the mean electronic permittivity. The principal indices are listed lowest first, and the birefringence is their spread.", "Tensors have x along a and y in the plane of a and b, and a Born tensor is that of the atom at its site's listed position, with a row for each direction of the field. An element's sites are numbered in the structure's order.", "The listed frequencies are harmonic, at Γ and transverse, with each degenerate set given once. Stability away from Γ wasn't calculated.", "The static permittivity is for a cell that keeps its shape, so it leaves out any part from a piezoelectric strain.", "The remaining notes are on the crystal's structure and ground state.", "r²SCAN puts Cu's and Ag's filled d levels too high, so such a compound's gap is typically 0.6 to 1.1 eV too narrow, and can close."], "caution": "Some of these results are doubtful; see the notes after them.", "structure": {"cell": {"a": 5.612, "c": 10.688}, "sites": [["Cu", "1a", 0, 0, 0], ["Cu", "2g", 0, 0.5, 0.2611], ["Ga", "1c", 0.5, 0.5, 0], ["Ga", "2g", 0, 0.5, 0.7418], ["Si", "1b", 0, 0, 0.5], ["Se", "4h", 0.2479, 0.2488, 0.3895], ["Se", "4h", 0.247, 0.7483, 0.1297]], "relaxed_in": "r²SCAN", "starting_structure": "a calculated one from the Materials Project"}, "values": {"static_permittivity": 10.6, "electronic_permittivity": 8.3, "ionic_permittivity": 2.32, "refractive_index": 2.88, "principal_refractive_indices": [2.88, 2.88, 2.885], "birefringence": 0.005, "reflectance_below_the_gap": 0.235, "electronic_polarisability_Å3_per_formula_unit": 57.0, "static_permittivity_tensor": [[10.4, 0, 0], [0, 10.4, 0], [0, 0, 11.1]], "electronic_permittivity_tensor": [[8.29, 0, 0], [0, 8.29, 0], [0, 0, 8.32]], "born_charges_e": [{"site": "Cu1", "mean": 0.85, "tensor": [[0.88, 0.15, 0], [-0.15, 0.88, 0], [0, 0, 0.79]]}, {"site": "Cu2", "mean": 0.81, "tensor": [[0.73, -0.08, 0], [0.15, 0.93, 0], [0, 0, 0.77]]}, {"site": "Ga1", "mean": 2.63, "tensor": [[2.61, 0.23, 0], [-0.23, 2.61, 0], [0, 0, 2.67]]}, {"site": "Ga2", "mean": 2.7, "tensor": [[2.36, -0.62, 0], [0.32, 2.94, 0], [0, 0, 2.8]]}, {"site": "Si", "mean": 2.77, "tensor": [[2.49, 0.55, 0], [-0.55, 2.49, 0], [0, 0, 3.33]]}, {"site": "Se1", "mean": -1.64, "tensor": [[-1.89, 0.06, 0.84], [-0.01, -1.21, 0.05], [0.88, 0.38, -1.8]]}, {"site": "Se2", "mean": -1.68, "tensor": [[-1.45, 0.02, 0], [-0.04, -1.91, -0.63], [-0.05, -0.57, -1.67]]}], "infrared_active_frequencies_cm-1": [60, 66, 76, 81, 82, 91, 110, 129, 141, 153, 176, 180, 186, 188, 202, 237, 239, 244, 250, 252, 376, 417], "permittivity_that_each_adds": [0.01, 0.0, 0.02, 0.03, 0.08, 0.05, 0.05, 0.03, 0.02, 0.01, 0.03, 0.09, 0.14, 0.17, 0.01, 0.38, 0.37, 0.35, 0.13, 0.05, 0.14, 0.16], "other_optical_frequencies_cm-1": [77, 105, 161, 182, 188, 198, 213, 254], "highest_polar_longitudinal_frequency_cm-1": 423}, "ground_state": {"method": "r²SCAN", "program": "dft", "energy_above_hull_meV_per_atom": 6, "magnetic_order": "none"}, "notes_on_the_results": {"notes": ["The k-mesh may be coarse for the vibrations. It wasn't refined further, since a small error in their forces would change the static permittivity by under 4%.", "The least direct gap is only 1.21 eV in r²SCAN, whose gaps are usually too narrow, so the electronic permittivity and the figures that grow with it may be too large. In our tests r²SCAN's ε∞ was 7% above measurement in GaAs, but 29% in Cu₂O, whose band edge has d states.", "Of the 2.32 that the ions add to the mean permittivity, 0.38 comes from the vibration at 237 cm⁻¹ (kinetic energy 50% Ga and 49% Se), 0.37 from that at 239 cm⁻¹ (54% Se and 46% Ga) and 0.35 from that at 244 cm⁻¹ (59% Se and 41% Ga). The lowest vibration that adds 0.1 or more is at 186 cm⁻¹ (62% Se and 37% Cu), and adds 0.14. The polar vibrations' mean frequency, weighted by what each adds and taken over inverse squares, is 191 cm⁻¹. That leaves out those under 82 cm⁻¹, which together add only 0.07.", "The lowest optical vibration's kinetic energy is 51% Cu and 43% Se, and the highest one's 83% Si and 15% Se."]}, "run_times": {"this_property": ["r²SCAN DFPT Γ-point phonons, permittivity and Born charges with their ground state (15 atoms, 64 k-points, 216-point k-mesh for the density and further k-points of its own for the field's response): 3.0 min on 16 vCPUs (Intel Xeon)."]}}